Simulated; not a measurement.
{"formula": "C10H14N4O2", "space_group": "Cc", "property": "Bader charges", "method": {"name": "r²SCAN+rVV10, with Bader's analysis of the density", "program": "our DFT code", "known_error": "In our tests on over 100 crystals, our DFT code's and VASP's mean charges of an element differed by 0.01 e in the median, and by about 0.3 e at most, in perchlorates, where our DFT code's match a calculation with all the electrons."}, "notes": ["Sites are numbered by element in the order of the structure's list, and are given only where an element's atoms differ by 0.05 e or more.", "A Bader charge is not an oxidation state: in a salt it's usually smaller, and in an alloy it also counts how the atoms share the space.", "Our own script averages the atoms' charges, and gives any maximum of the density on a bond between two like atoms of a non-metal or metalloid to those atoms.", "The remaining notes are on the crystal's structure and ground state.", "In a crystal of molecules, the gap in r²SCAN+rVV10 was typically 35 to 45% narrower than by G₀W₀ in our tests."], "values": {"mean_charges_e": {"C": 0.36, "H": 0.15, "O": -1.24, "N": -0.82}, "charges_of_unlike_sites_e": {"C1": -0.03, "C2": -0.03, "C3": 0.67, "C4": 0.33, "C5": -0.05, "C6": 0.55, "C7": 1.94, "C8": -0.04, "C9": 0.34, "C10": -0.04, "H1": 0.03, "H2": 0.08, "H3": 0.04, "H4": 0.45, "H5": 0.08, "H6": 0.05, "H7": 0.07, "H8": 0.43, "H9": 0.06, "H10": 0.07, "H11": 0.62, "H12": 0.04, "H13": 0.05, "H14": 0.04, "O1": -1.27, "O2": -1.21, "N1": -0.74, "N2": -0.72, "N3": -0.91, "N4": -0.91}, "mean_basin_volumes_Å3": {"C": 9.3, "H": 5.6, "O": 16.6, "N": 11.0}}, "structure": {"cell": {"a": 5.197, "b": 22.596, "c": 8.751, "beta": 103.91}, "sites": [["C", "4a", 0, 0.0269, 0], ["C", "4a", -0.0099, 0.1005, 0.8], ["C", "4a", 0.093, 0.3701, 0.6387], ["C", "4a", 0.2011, 0.2593, 0.1067], ["C", "4a", 0.2281, 0.0528, 0.0913], ["C", "4a", 0.2194, 0.1267, 0.8918], ["C", "4a", 0.301, 0.1831, 0.3094], ["C", "4a", 0.3415, 0.1026, 0.0401], ["C", "4a", 0.3602, 0.098, 0.4817], ["C", "4a", 0.3816, 0.4491, 0.3537], ["H", "4a", 0.0416, 0.2383, 0.0185], ["H", "4a", 0.1154, 0.2866, 0.184], ["H", "4a", 0.1818, 0.074, 0.4216], ["H", "4a", 0.2564, 0.2883, 0.6864], ["H", "4a", 0.2652, 0.3833, 0.595], ["H", "4a", 0.2034, 0.4692, 0.2822], ["H", "4a", 0.319, 0.2865, 0.0466], ["H", "4a", 0.3271, 0.3701, 0.8549], ["H", "4a", 0.3221, 0.034, 0.205], ["H", "4a", 0.3201, 0.1234, 0.5793], ["H", "4a", 0.4452, 0.1941, 0.9211], ["H", "4a", 0.4158, 0.4883, 0.043], ["H", "4a", 0.3995, 0.3796, 0.1872], ["H", "4a", 0.5149, 0.0656, 0.5265], ["O", "4a", 0.0947, 0.1956, 0.3518], ["O", "4a", 0.3166, 0.1747, 0.8322], ["N", "4a", 0.0784, 0.3052, 0.626], ["N", "4a", 0.1481, 0.3886, 0.8024], ["N", "4a", 0.3795, 0.2159, 0.1982], ["N", "4a", 0.4571, 0.1368, 0.3758]], "relaxed_in": "r²SCAN+rVV10", "starting_structure": "a measured one from the Crystallography Open Database"}, "ground_state": {"method": "r²SCAN+rVV10", "program": "our DFT code", "energy_above_hull_meV_per_atom": 237, "magnetic_order": "none"}, "notes_on_the_results": {"notes": ["The remaining notes are on the crystal's structure and ground state.", "Its volume ends 8% smaller than in the measured structure from which it began. The calculation leaves out thermal and zero-point expansion."]}, "run_times": {"this_property": ["Our DFT code, r²SCAN+rVV10 single point with Bader charges (60 atoms, 108 k-points): 44 s on 16 vCPUs (AMD EPYC)."]}}